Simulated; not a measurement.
{"formula": "SrCaAu2Sb2", "space_group": "P-3m1", "property": "Mössbauer parameters", "of": {"nucleus": "197Au"}, "method": {"name": "r²SCAN+rVV10", "program": "dft", "known_error": "Those of linear gold(I) were 11 to 38% too small, and those of square-planar gold(III) up to 1.9 mm/s off, most of all where the measured one is near zero."}, "notes": ["Spin–orbit coupling is left out, which can move the gradients at and beside Au and Sb. In our tests it moved some heavy elements' by next to nothing, and Bi's in Bi₂Se₃ by over half.", "The line was fitted to shifts from −1.47 to +2.45 mm/s, so one outside that range may be further off."], "structure": {"cell": {"a": 4.665, "c": 8.383}, "sites": [["Sr", "1a", 0, 0, 0], ["Ca", "1b", 0, 0, 0.5], ["Au", "2d", "1/3", "2/3", 0.2746], ["Sb", "2d", "1/3", "2/3", 0.7451]], "relaxed_in": "r²SCAN+rVV10", "starting_structure": "a calculated one from the Open Quantum Materials Database"}, "values": {"sites": {"Au": {"isomer_shift_mm_per_s": null, "quadrupole_splitting_mm_per_s": 4.02, "Vzz_1e21_V_per_m2": 37.9, "asymmetry": 0, "Vzz_axis": "along c"}}}, "ground_state": {"method": "r²SCAN+rVV10", "program": "dft", "energy_above_hull_meV_per_atom": 2, "magnetic_order": "none"}, "notes_on_the_results": {"notes": ["The parameters are for atoms at rest. Velocities are for the γ ray of 77.3 keV. The splitting has the sign of eQVzz, for the ground level's tabulated quadrupole moment Q of +547 mb (Stone, IAEA, INDC(NDS)-0833, 2021).", "At Au the isomer shift comes out as +2.91 mm/s.", "By Löwdin's projections in the DFT code, Au's d orbitals hold 9.69 electrons, and dxy + dx²−y² − (dxz + dyz)/2 − dz² is −0.07, with z along the axis of Vzz. These counts move charge from anions to cations, so they compare only between sites with like neighbours, and to about 0.03 electron. A positive imbalance makes Vzz more positive, but uneven p orbitals, which aren't counted, often outweigh it.", "The isomer shift is against a source in Pt, from the density at the nucleus by a straight line that is fitted to the measured shifts of 12 sites. It misses those by nearly a fifth of their range, so the shift isn't given as a value."]}, "run_times": {"this_property": ["r²SCAN+rVV10 single point with electric field gradients (6 atoms, 3,000 k-points): 98 s on 4 vCPUs (Intel Xeon).", "r²SCAN+rVV10 single point with electric field gradients on a coarser k-mesh as a check (6 atoms, 1,536 k-points): 69 s on 4 vCPUs (Intel Xeon).", "r²SCAN+rVV10 single point (6 atoms, 648 k-points): 23 s on 4 vCPUs (AMD EPYC).", "Together these used 13 vCPU-minutes."]}}